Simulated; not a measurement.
{"formula": "MnInAlS4", "space_group": "Imma", "property": "orbital make-up of the electronic states", "method": {"name": "r²SCAN, with Löwdin's projections of the states", "program": "our DFT code", "known_error": "In our tests on 61 crystals, our DFT code and VASP agreed within 0.05 eV on a centre and 1 point on a share nine times in ten, but another choice of orbitals often changes a share by 10 to 60% of itself, and typically moves a centre by 0.1 eV, or by 0.3 for an early metal's d and 0.7 for a metal's p."}, "notes": ["Our DFT code projects the states on free atoms' orbitals, made orthogonal by Löwdin's method, and our own script averages over energy, so counts and shares are approximate.", "A shell's centre is the mean energy of the middle 80% of its filled states, over all its element's atoms, and its marks are the means around their 10% and 90% points. Its count includes its share of the bonds, so a formally empty shell has one too.", "The shares of the highest filled and the lowest empty state are means over any states that are degenerate with them. Those within 0.3 eV can differ, since a flatter band nearby can outweigh that state.", "The rest of the states lies in shells that aren't named, such as most elements' outer s, or in no orbital, as between the atoms. Most metals' empty p shells aren't projected on, so their neighbours' counts and shares take in part of that weight.", "These states are calculated without spin–orbit coupling, which would split In 5p.", "The remaining notes are on the crystal's structure and ground state.", "r²SCAN can choose the wrong magnetic order, or give one to a crystal that really has none."], "caution": "The crystal's structure or ground state is in some doubt; see the notes after the results.", "values": {"filled_shells": {"Mn 3d": {"electrons_per_atom": 5.3, "centre_eV": -2.87, "lower_mark_eV": -4.4, "upper_mark_eV": -0.9}, "In 5s": {"electrons_per_atom": 0.9, "centre_eV": -7.12, "lower_mark_eV": -13.9, "upper_mark_eV": -4.0}, "In 5p": {"electrons_per_atom": 1.6, "centre_eV": null, "lower_mark_eV": null, "upper_mark_eV": -2.6}, "Al 3p": {"electrons_per_atom": 1.5, "centre_eV": null, "lower_mark_eV": null, "upper_mark_eV": -2.6}, "S 3p": {"electrons_per_atom": 4.8, "centre_eV": -3.3, "lower_mark_eV": -5.9, "upper_mark_eV": -1.3}}, "shares_within_0.3_eV_of_the_valence_band_top_percent": {"S 3p": 62, "Mn 3d": 32, "Al 3p": 1, "the rest": 4}, "shares_within_0.3_eV_of_the_conduction_band_bottom_percent": {"In 5s": 42, "S 3p": 21, "Al 3p": 21, "Mn 3d": 2, "In 5p": 1, "the rest": 13}, "shares_of_the_highest_filled_state_percent": {"S 3p": 65, "Mn 3d": 31, "Al 3p": 1, "the rest": 3}, "shares_of_the_lowest_empty_state_percent": {"In 5s": 43, "Al 3p": 22, "S 3p": 20, "Mn 3d": 1, "the rest": 13}}, "structure": {"cell": {"a": 7.319, "b": 7.459, "c": 10.426}, "sites": [["Mn", "4c", 0.25, 0.25, 0.25], ["In", "4a", 0, 0, 0], ["Al", "4e", 0, 0.25, 0.6336], ["S", "8h", 0, 0.0079, 0.2498], ["S", "8i", 0.2487, 0.25, 0.4962]], "relaxed_in": "r²SCAN", "starting_structure": "a calculated one from the Alexandria database"}, "ground_state": {"method": "r²SCAN", "program": "our DFT code", "energy_above_hull_meV_per_atom": 51, "magnetic_order": "antiferromagnetic"}, "notes_on_the_results": {"notes": ["Part of In 5p lies far down, among the s bands, which pull its lower mark down to −13.7 eV, and can pull its centre too, which comes out at −7.24 eV, so neither is given as a value.", "Part of Al 3p lies far down, among the s bands, which pull its lower mark down to −13.5 eV, and can pull its centre too, which comes out at −7.24 eV, so neither is given as a value.", "Energies are from the valence-band top, and states are counted down to −12 eV, or −17 for In 5s, In 5p, Al 3p and S 3p. A shell may have gaps between its marks, so its centre is a mean and needn't be a level. Weight in a distant band can pull a mark far out, and the centre too.", "The remaining notes are on the crystal's structure and ground state.", "Without a U, the gap in r²SCAN of a compound with moments on an open d shell can be several times too narrow."]}, "run_times": {"this_property": ["Our DFT code, r²SCAN single point with density of states (28 atoms, 48 k-points, 384-point k-mesh for the density of states, spin-polarised): 79 s on 16 vCPUs (AMD EPYC)."]}}